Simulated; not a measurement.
{"formula": "SnGeO3", "space_group": "R-3", "property": "relaxed structure and formation energy", "method": {"name": "r²SCAN+rVV10", "program": "dft", "known_error": "On layered crystals in our tests, it missed measured formation enthalpies by 0.08 eV per atom and volumes by 1.9% on average. Its competing phases and elements may have used any of our builds. Put on one zero, their energies agreed within 0.13 meV per atom in nine of ten, but about one magnetic run in fifty ended in another state."}, "notes": ["The values with spin–orbit coupling rest on a further run, with no atom moved. All the others leave it out.", "The hull is built from a list of measured and predicted phases of these elements, in the same method. Most of those were relaxed by a learned potential and then loosely by DFT, which in a few left the potential's cell as it was.", "The formation energy is relative to grey Sn, diamond Ge and O₂ molecules.", "The gap in r²SCAN+rVV10 is typically 20 to 30% too narrow, by our tests."], "caution": "Some of these results are doubtful; see the notes after them.", "values": {"formation_energy_eV_per_atom": -1.721, "energy_above_hull_meV_per_atom": 22, "cohesive_energy_eV_per_atom": 4.94, "band_gap_eV": 2.24, "gap_is_direct": false, "least_direct_gap_eV": 3.29, "density_g_per_cm3": 5.44, "volume_Å3_per_atom": 14.6, "magnetic_order": "none", "formation_energy_with_spin_orbit_eV_per_atom": -1.715, "band_gap_with_spin_orbit_eV": 2.23, "least_direct_gap_with_spin_orbit_eV": 3.28, "dimensions_of_bonding": 2, "is_polar": false, "nearest_neighbours_Å": {"Ge–O": 1.89, "Sn–O": 2.13}, "neighbours": {"Sn": "3 O at 2.13 Å [SnO₃ trigonal pyramid]", "Ge": "6 O at 1.89 Å [GeO₆ octahedron, angles 82 to 93°]", "O": "2 Ge at 1.89 Å (98° apart) and 1 Sn at 2.13 Å"}, "shortest_distances_of_other_pairs_Å": {"Ge–Ge": 2.84, "Sn–Ge": 3.59, "Sn–Sn": 3.82}, "lowest_mixture_of_other_formulas": [{"formula": "SnO2", "space_group": "P4_2/mnm", "share_of_atoms": 0.6, "formation_energy_eV_per_atom": -1.953, "structure_is_from": "the Materials Project"}, {"formula": "GeO2", "space_group": "P4_2/mnm", "share_of_atoms": 0.3, "formation_energy_eV_per_atom": -1.903, "structure_is_from": "the Materials Project"}, {"formula": "Ge", "share_of_atoms": 0.1}], "energy_above_that_mixture_meV_per_atom": 22}, "structure": {"cell": {"a": 4.924, "c": 20.861}, "sites": [["Sn", "6c", 0, 0, 0.1055], ["Ge", "6c", 0, 0, 0.3332], ["O", "18f", 0.0005, 0.3638, 0.0499]], "relaxed_in": "r²SCAN+rVV10", "before_relaxation": {"source": "a calculated one from the Open Quantum Materials Database", "space_group": "R-3", "cell": {"a": 5.012, "c": 18.867}, "sites": [["Sn", "6c", 0, 0, 0.116], ["Ge", "6c", 0, 0, 0.3333], ["O", "18f", 0.0011, 0.3675, 0.0557]]}}, "notes_on_the_results": {"notes": ["DFT reaches this structure both by itself and after a learned potential has taken the relaxation's first steps. No distortion of lower symmetry was looked for, except any that an order of spins or orbitals brings, so the crystal may be unstable against one.", "Through its 3 O, Sn shares corners with 6 Ge. Through its 6 O, Ge shares edges with 3 Ge, and corners with 6 Sn.", "The strongest bonds, judged by their lengths, form layers, and the shortest contact between those is Sn–Sn at 3.82 Å.", "Only estimates put some other structures of this formula higher, so one may still be lower. They rest partly on a stored DFT result in the DFT code's r²SCAN, shifted by a fit to the scale of the DFT code's r²SCAN+rVV10, and partly on structures that a learned potential relaxed, and DFT didn't.", "No moments survive from a start with parallel spins.", "The band gap is indirect, from Γ to a point near k = (0.33, 0.29, 0.33). The least direct gap lies at a point near k = (0.27, 0.25, 0.75). Here k is in the reciprocal axes of the conventional cell."]}, "run_times": {"relaxation_and_ground_state": ["The learned potential PET-MAD, first guess at the structure, which DFT may not use (10 atoms): 13 s on 4 vCPUs (AMD EPYC).", "r²SCAN+rVV10 single point, 3 runs (10 atoms): from 5 s (49 k-points) to 15 s (81 k-points, spin-polarised) on 4 vCPUs, summing to 27 s.", "r²SCAN+rVV10 relaxation, 4 runs (10 atoms): from 6 s (49 k-points, 6 steps) to 20 s (81 k-points, 7 steps) on 4 vCPUs, summing to 48 s.", "r²SCAN+rVV10 single point with band energies, 3 runs (10 atoms, 81 k-points): from 4 s (bands at 38 k-points) to 12 s (bands at 69 k-points) on 4 vCPUs, summing to 22 s.", "r²SCAN+rVV10+SOC single point with band energies (10 atoms, 49 k-points, bands at 12 k-points): 7 s on 4 vCPUs (Intel Xeon 6975P-C).", "Together these used 7.8 vCPU-minutes."]}}